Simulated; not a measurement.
{"material": "amorphous SiO₂/largely crystalline HfO₂ with an oxide layer of 50% Be and 50% Ho, at 10.9×10¹⁴ cations/cm²", "family": "thinner and thicker dipole layers between amorphous silica and largely crystalline hafnia", "design": {"dopant": "Ho", "codopant": "Be", "share": 50, "cations": 12}, "added_cations_1e14_per_cm2": {"Be": 5.44, "Ho": 5.44}, "method": "Learned potentials made this structure. NEP89 quenched the two films, and PET-MAD relaxed them, and then, with every mass set to 25 u, melted the middle of the stack at 5000 K, held it at 3200 K for 4.5 ps, cooled it to 1400 K in 9 ps and then to 100 K, and relaxed it. r²SCAN in our DFT code at 500 eV (PAW, Γ point, dipole correction) then relaxed it for up to 12 steps, towards 0.12 eV/Å. Atoms tagged 0 stayed where the potentials put them, and those tagged 2 moved as one body. The undoped stacks' and crystalline oxides' values were calculated beforehand in our DFT code, with the same PAW files. A threshold shift is the vacuum step of a blank, which is the same stack with a layer of HfO₂, less this stack's. The learned potential is poor for open 4f shells, so it melted Y in place of Ho, and only the DFT relaxation tells the two apart. There Ho is trivalent, with its 4f electrons held in the core, so their levels are left out of the gap. The blank's layer has as many cations as this one. What HSE06 adds to the blank is taken from a blank with eight. No cell was tested for whether bonds still join the silica to the hafnia.", "check_against_measurements": "At this dose the method failed its check. With La, Al and Y, mean shifts from the blank were 0.37 V off, where predicting no shift gives 0.29, though the three came out in the measured order. From the stack with no layer, which wasn't the check's zero, they were 0.20 V off. The measured values were interpolated or scaled from other doses, and the other elements and quantities are unchecked at this one. No measured shift was compared for Be. No measured shift was compared for Ho.", "limits": "There is no silicon channel, gate metal or fixed charge, and the layer was put at the interface by hand. The potentials have no explicit long-range electrostatics. PET-MAD's energies favour large dipoles more than r²SCAN's do, so it probably exaggerates differences between layers. The slab's free faces can set its gap. The melt's height is fixed by an assumed volume for each oxide, which the added thickness mostly repeats.", "note": "This is one small glass. Its step scatters from glass to glass by 0.6 to 1.2 V, depending on the layer, so only the mean of many is a prediction. A state's shares are as our DFT code divides it among the atoms, and another division would give other shares.", "caution": "Some of these results are doubtful; see the notes after them.", "zero_of_the_shifts": "The blank only adds HfO₂ to HfO₂, which should shift nothing, yet its vacuum step lies 0.41 ± 0.05 V from that of the stack with no layer, for an unknown cause. So the zero of these shifts is unsure by about that much, and those from the blank were mostly more negative than the measured ones. This layer's mean shift is negative from the blank and positive from the stack with no layer, so the calculation doesn't show which way it moves a threshold.", "threshold_shift_of_all_cells_V": {"mean": -0.375, "standard_error": 0.075, "cells": 128, "mean_from_the_stack_with_no_layer": 0.035}, "r2SCAN": {"vacuum_step_hafnia_less_silica_eV": -0.056, "slab_gap_eV": 3.742, "highest_filled_state_shares": {"Si": 0.0, "O": 0.95, "Hf": 0.05, "Ho": 0.0, "Be": 0.0}, "lowest_empty_state_shares": {"Si": 0.07, "O": 0.6, "Hf": 0.18, "Ho": 0.13, "Be": 0.02}, "threshold_shift_V": -2.194, "largest_force_left_eV_per_angstrom": 0.093, "dopants": {"Be": {"effective_coordination_number": 3.3, "oxygen_bond_angstrom": 1.59, "share_of_its_oxygens_on_Si": 0.67, "share_of_its_oxygens_on_Hf": 0.39}, "Ho": {"effective_coordination_number": 4.97, "oxygen_bond_angstrom": 2.248, "share_of_its_oxygens_on_Si": 0.62, "share_of_its_oxygens_on_Hf": 0.5}}, "Si_O_Si_bridges": 38, "oxygens_on_one_Si": 20, "O_O_bonds": 0}, "structure_from_the_learned_potentials": {"cell_angstrom": [10.5, 10.5, 29.0], "elements": "Si O O O O Si Si O O O Si O Si O O Si Si O Si Si O O O O O O O Si O O Si O O O O O O O Si O Si Si O O Si O Si O O O O Si O O O O Si O O O Si O O Si O O Si O O Si Si Si O Hf Hf O O O O O O O O Hf O Hf O O O O O Hf O Hf O Hf O O O O O Hf Hf O O Hf Hf O O O O O Hf Hf O O O O Hf Hf O O O O Hf Hf O O O O Hf Hf O O Hf Hf O Hf Hf O O O Hf O Ho Ho Ho O O O O Ho O O O Be O O Be Be Be Be Ho O Be Ho O O O O O", "tags": "000001011011011100101010101100101100001101100101011011011110000110100100221222121111112221212121122121112212111222111122122112111222222112212211111111111111111111111111111", "positions_angstrom": [[2.89, 8.423, 5.635], [7.888, 6.806, 5.983], [8.286, 2.009, 6.961], [9.665, 8.575, 5.487], [4.387, 8.602, 5.06], [8.798, 1.945, 12.295], [6.776, 9.222, 8.516], [4.161, 3.271, 9.747], [2.296, 8.053, 16.263], [8.072, 8.752, 7.652], [4.886, 7.174, 14.569], [0.013, 5.994, 10.469], [1.938, 3.24, 6.702], [6.856, 10.372, 9.65], [8.012, 5.695, 10.534], [9.274, 5.233, 9.671], [1.843, 8.073, 8.176], [3.144, 2.26, 6.222], [8.635, 6.16, 15.604], [1.388, 6.0, 6.177], [6.317, 2.199, 10.402], [4.971, 0.527, 5.47], [1.757, 6.224, 12.227], [1.742, 9.541, 5.278], [9.714, 3.672, 9.607], [8.966, 5.626, 8.171], [7.535, 5.76, 16.642], [7.112, 1.976, 15.902], [0.643, 9.047, 7.635], [0.4, 2.81, 6.398], [0.008, 2.267, 9.827], [2.182, 4.626, 5.939], [0.251, 9.88, 15.536], [9.373, 1.276, 13.666], [7.006, 9.18, 5.225], [5.868, 2.868, 5.914], [1.496, 6.551, 7.708], [10.315, 5.756, 5.879], [9.984, 8.644, 14.879], [6.504, 7.826, 9.476], [8.16, 8.385, 6.058], [6.364, 0.668, 11.006], [7.544, 0.847, 12.165], [10.125, 0.452, 6.007], [8.85, 5.644, 6.548], [1.528, 2.581, 10.445], [0.329, 9.528, 6.097], [1.938, 7.785, 9.806], [4.987, 1.571, 7.973], [9.759, 1.561, 11.057], [5.803, 6.015, 11.633], [9.874, 1.693, 6.979], [8.669, 9.121, 14.009], [5.016, 0.331, 11.774], [2.157, 7.042, 5.2], [7.627, 7.931, 11.885], [6.897, 6.953, 10.848], [2.558, 5.157, 10.136], [0.487, 7.548, 14.21], [5.635, 9.435, 7.39], [4.702, 1.822, 6.381], [6.578, 3.609, 8.275], [3.113, 8.473, 7.252], [1.618, 6.37, 10.611], [3.339, 1.376, 19.183], [1.97, 3.516, 8.287], [2.599, 3.606, 9.733], [10.328, 1.296, 8.464], [8.047, 4.34, 6.084], [5.508, 2.671, 9.084], [7.188, 3.207, 6.806], [5.518, 9.542, 5.776], [3.483, 2.173, 22.113], [10.483, 0.703, 23.506], [1.546, 7.705, 18.5], [6.979, 2.172, 22.117], [5.228, 4.66, 23.883], [5.234, 7.101, 23.934], [3.366, 6.779, 18.283], [5.235, 9.91, 23.879], [8.165, 6.336, 14.023], [6.49, 3.304, 15.194], [0.305, 1.256, 19.115], [3.733, 9.915, 19.65], [7.558, 8.937, 17.774], [10.171, 9.973, 19.849], [10.48, 4.701, 21.926], [10.477, 7.424, 22.12], [10.488, 9.952, 21.922], [8.829, 3.472, 20.254], [1.736, 9.907, 23.877], [5.209, 2.217, 18.843], [3.48, 4.701, 21.927], [3.57, 5.145, 19.694], [10.481, 2.175, 22.12], [7.151, 4.897, 19.853], [2.446, 9.68, 18.029], [3.481, 7.422, 22.123], [8.729, 4.66, 23.881], [8.625, 8.771, 20.359], [6.985, 7.42, 22.114], [2.857, 5.036, 13.601], [6.836, 9.607, 19.616], [1.664, 8.95, 20.235], [1.735, 1.848, 23.929], [3.484, 0.702, 23.504], [2.244, 10.242, 16.063], [8.727, 7.105, 23.94], [5.205, 8.587, 20.374], [4.919, 7.345, 16.221], [8.77, 5.971, 19.569], [3.487, 9.947, 21.922], [6.981, 5.954, 23.51], [8.729, 3.29, 22.408], [5.07, 9.61, 18.172], [5.072, 5.535, 14.491], [0.559, 6.088, 17.722], [6.05, 1.454, 17.06], [6.98, 0.705, 23.508], [8.731, 8.54, 22.405], [8.388, 0.599, 19.346], [1.729, 4.657, 23.882], [8.735, 9.913, 23.873], [5.62, 0.732, 20.017], [0.036, 5.049, 19.662], [1.73, 8.538, 22.405], [10.247, 8.73, 18.263], [1.845, 3.69, 20.152], [3.706, 3.792, 18.105], [5.229, 1.853, 23.936], [5.23, 3.292, 22.408], [5.234, 8.538, 22.407], [1.725, 7.099, 23.935], [6.982, 9.95, 21.925], [10.476, 5.953, 23.511], [8.936, 2.336, 18.542], [1.677, 6.228, 20.01], [1.732, 3.29, 22.406], [3.478, 5.952, 23.513], [5.545, 5.718, 18.998], [8.729, 1.853, 23.935], [6.982, 4.698, 21.926], [1.796, 2.461, 18.497], [5.161, 3.606, 20.333], [4.008, 1.178, 13.534], [0.469, 2.202, 14.843], [5.609, 5.0, 16.812], [8.641, 2.133, 16.496], [7.102, 0.638, 14.912], [3.372, 7.27, 13.976], [2.012, 0.933, 14.129], [6.275, 4.389, 13.003], [0.041, 3.61, 18.158], [9.195, 7.695, 16.074], [9.944, 5.186, 15.418], [0.731, 5.541, 16.3], [4.097, 10.342, 15.32], [6.102, 8.143, 14.162], [8.226, 0.165, 13.918], [7.54, 7.932, 13.409], [8.929, 8.374, 17.547], [2.02, 7.244, 14.935], [5.998, 9.572, 16.275], [2.046, 5.6, 15.381], [3.606, 7.477, 16.966], [10.145, 5.544, 13.065], [4.095, 3.473, 13.163], [6.994, 3.435, 18.4], [1.126, 3.947, 13.536], [8.446, 3.506, 12.542], [1.721, 1.692, 16.624]]}, "structure_after_r2SCAN": {"cell_angstrom": [10.5, 10.5, 29.0], "elements": "Si O O O O Si Si O O O Si O Si O O Si Si O Si Si O O O O O O O Si O O Si O O O O O O O Si O Si Si O O Si O Si O O O O Si O O O O Si O O O Si O O Si O O Si O O Si Si Si O Hf Hf O O O O O O O O Hf O Hf O O O O O Hf O Hf O Hf O O O O O Hf Hf O O Hf Hf O O O O O Hf Hf O O O O Hf Hf O O O O Hf Hf O O O O Hf Hf O O Hf Hf O Hf Hf O O O Hf O Ho Ho Ho O O O O Ho O O O Be O O Be Be Be Be Ho O Be Ho O O O O O", "tags": "000001011011011100101010101100101100001101100101011011011110000110100100221222121111112221212121122121112212111222111122122112111222222112212211111111111111111111111111111", "positions_angstrom": [[2.89, 8.423, 5.635], [7.888, 6.806, 5.983], [8.286, 2.009, 6.961], [9.665, 8.575, 5.487], [4.387, 8.602, 5.06], [8.721, 2.069, 12.166], [6.776, 9.222, 8.516], [4.156, 3.312, 9.727], [2.324, 8.435, 15.957], [8.072, 8.752, 7.652], [4.932, 7.479, 14.322], [-0.01, 6.081, 10.455], [1.938, 3.24, 6.702], [6.89, 10.39, 9.617], [7.97, 5.737, 10.494], [9.263, 5.269, 9.684], [1.843, 8.073, 8.176], [3.144, 2.26, 6.222], [8.681, 6.557, 15.489], [1.388, 6.0, 6.177], [6.301, 2.199, 10.373], [4.971, 0.527, 5.47], [1.777, 6.413, 12.167], [1.742, 9.541, 5.278], [9.776, 3.731, 9.591], [8.966, 5.626, 8.171], [7.564, 6.23, 16.528], [7.19, 2.349, 15.696], [0.643, 9.047, 7.635], [0.4, 2.81, 6.398], [0.013, 2.294, 9.799], [2.182, 4.626, 5.939], [0.292, 10.258, 15.268], [9.362, 1.494, 13.532], [7.006, 9.18, 5.225], [5.868, 2.868, 5.914], [1.496, 6.551, 7.708], [10.315, 5.756, 5.879], [10.026, 8.997, 14.662], [6.456, 7.843, 9.41], [8.16, 8.385, 6.058], [6.356, 0.663, 10.96], [7.526, 0.884, 12.113], [10.125, 0.452, 6.007], [8.85, 5.644, 6.548], [1.536, 2.561, 10.437], [0.329, 9.528, 6.097], [1.959, 7.824, 9.784], [4.987, 1.571, 7.973], [9.687, 1.599, 10.966], [5.776, 6.216, 11.607], [9.874, 1.693, 6.979], [8.676, 9.398, 13.82], [4.984, 0.327, 11.667], [2.157, 7.042, 5.2], [7.728, 8.065, 11.703], [6.908, 7.041, 10.791], [2.502, 5.161, 10.151], [0.513, 7.889, 13.973], [5.635, 9.435, 7.39], [4.702, 1.822, 6.381], [6.578, 3.609, 8.275], [3.113, 8.473, 7.252], [1.6, 6.426, 10.57], [3.422, 1.839, 18.861], [1.97, 3.516, 8.287], [2.584, 3.616, 9.737], [10.328, 1.296, 8.464], [8.047, 4.34, 6.084], [5.496, 2.683, 9.074], [7.188, 3.207, 6.806], [5.518, 9.542, 5.776], [3.603, 2.72, 21.825], [10.602, 1.25, 23.218], [1.639, 8.174, 18.295], [7.099, 2.72, 21.829], [5.348, 5.207, 23.594], [5.354, 7.648, 23.645], [3.405, 7.156, 17.97], [5.355, 10.457, 23.591], [8.24, 6.672, 13.902], [6.596, 3.702, 15.014], [0.42, 1.788, 18.834], [3.859, 10.407, 19.388], [7.697, 9.457, 17.487], [10.285, 10.509, 19.574], [10.6, 5.248, 21.638], [10.597, 7.971, 21.832], [10.608, 10.499, 21.633], [8.966, 4.008, 19.948], [1.855, 10.454, 23.589], [5.304, 2.702, 18.588], [3.6, 5.248, 21.639], [3.656, 5.624, 19.437], [10.601, 2.722, 21.831], [7.257, 5.423, 19.563], [2.641, 10.031, 17.736], [3.601, 7.969, 21.835], [8.849, 5.207, 23.593], [8.747, 9.303, 20.067], [7.105, 7.967, 21.826], [2.918, 5.281, 13.515], [6.956, 10.143, 19.328], [1.783, 9.49, 19.962], [1.855, 2.396, 23.641], [3.604, 1.25, 23.216], [2.314, 10.585, 15.804], [8.847, 7.652, 23.652], [5.34, 9.097, 20.097], [4.954, 7.755, 15.961], [8.878, 6.496, 19.312], [3.607, 10.494, 21.634], [7.101, 6.501, 23.222], [8.849, 3.837, 22.12], [5.212, 10.098, 17.919], [5.083, 5.824, 14.364], [0.608, 6.576, 17.535], [6.142, 1.878, 16.864], [7.1, 1.252, 23.22], [8.85, 9.087, 22.117], [8.504, 1.131, 19.078], [1.848, 5.204, 23.593], [8.855, 10.46, 23.585], [5.69, 1.232, 19.77], [0.131, 5.547, 19.398], [1.85, 9.085, 22.117], [10.39, 9.254, 17.99], [1.967, 4.197, 19.836], [3.834, 4.258, 17.794], [5.349, 2.4, 23.648], [5.35, 3.839, 22.12], [5.354, 9.085, 22.118], [1.845, 7.646, 23.647], [7.102, 10.497, 21.636], [10.596, 6.5, 23.223], [9.062, 2.846, 18.261], [1.767, 6.743, 19.807], [1.852, 3.838, 22.118], [3.598, 6.499, 23.225], [5.626, 6.225, 18.743], [8.849, 2.4, 23.647], [7.102, 5.245, 21.638], [1.921, 2.96, 18.172], [5.256, 4.12, 20.047], [4.024, 1.414, 13.301], [0.479, 2.41, 14.633], [5.646, 5.428, 16.634], [8.739, 2.516, 16.236], [7.113, 0.995, 14.735], [3.413, 7.528, 13.734], [2.048, 1.195, 13.872], [6.281, 4.567, 12.923], [0.172, 4.113, 17.813], [9.3, 8.078, 15.902], [9.963, 5.552, 15.319], [0.756, 5.872, 16.189], [4.173, 10.691, 15.082], [6.151, 8.421, 13.888], [8.179, 0.408, 13.734], [7.61, 8.157, 13.23], [9.06, 8.858, 17.324], [2.042, 7.576, 14.68], [6.064, 9.92, 16.042], [2.03, 5.956, 15.201], [3.622, 7.88, 16.671], [10.247, 5.88, 13.08], [4.153, 3.693, 13.059], [7.089, 3.929, 18.132], [1.154, 4.196, 13.463], [8.281, 3.596, 12.339], [1.789, 2.039, 16.36]]}, "notes_on_the_results": {"known_limit": "Where our DFT code holds a lanthanide's 4f shell in the core, it uses pslibrary's PAW files with an added f projector. That projector was set by agreement with VASP, so a repeat in VASP isn't wholly independent. "}, "run_times": ["melt and quench of 2 cells with the learned potential PET-MAD, 64 runs (171 atoms): 2,297 to 5,352 s each on 4 vCPUs (AMD EPYC, Intel Xeon).", "r²SCAN relaxation in our DFT code, 128 runs (171 atoms): 134 to 730 s each on 16 vCPUs (AMD EPYC, Intel Xeon).", "HSE06 single point in our DFT code, 4 runs (171 atoms): 404 to 484 s each on 16 vCPUs (AMD EPYC)."]}